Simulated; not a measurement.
{"formula": "Sr2Ca2Bi2O", "space_group": "I4/mmm", "property": "phonon spectrum", "method": {"name": "harmonic phonons by finite displacements in r²SCAN+rVV10", "program": "The DFT code for the forces and phonopy 4.13 for the interpolation, with our own scripts for the force constants and sums", "known_error": "In our tests of r²SCAN on insulators without moments, the highest optical frequency at Γ, without any longitudinal shift, was typically 1.3% from the measured one (91 crystals) and the entropy at 298 K 1.2% (62), with nine in ten within about 6 and 4%, but one soft polar mode was 30% too low."}, "notes": ["The force constants are from frozen waves at 4 distinct wavevectors, on a superlattice that is at least 9 Å across.", "The LO–TO splitting is from Born charges and ε∞ found by perturbation theory with r²SCAN.", "The optical frequencies at Γ are without the shift of the longitudinal modes.", "On a superlattice under 10 Å across the displacements may be off by 5% or more, since it has few of the long waves on which they rest.", "The sums over the modes are given whether or not the crystal survives to each temperature, and leave out anharmonicity and thermal expansion.", "An instability between the calculated wavevectors could be missed, as could a weak one to a uniform strain.", "The Debye temperature is that of a Debye spectrum with the same mean frequency, and can lie far from the usual one, which rests on the sound waves.", "The dispersion's lines are in the reciprocal axes of the conventional cell, and run from Γ up to the wave that doubles the primitive cell. A point with * is interpolated, which is least sure for the lowest branches, and can make a real mode imaginary. At ζ = 0 the longitudinal modes have their shift for that direction. On a superlattice under 10 Å across, a low mode with * can be off by half or more, as one was in our test of HfVGe.", "Wavevectors q are in the reciprocal axes of the conventional cell.", "The vibrations are calculated without spin–orbit coupling, which can shift them with such heavy atoms.", "The remaining notes are on the crystal's structure and ground state.", "Without spin–orbit coupling, the gap in r²SCAN+rVV10 of a compound of Pb, Bi or Po can be far wider than the real one, as it is in PbTe and Bi₂Te₃.", "With spin–orbit coupling a gap in r²SCAN+rVV10 is usually too narrow, so it needn't be nearer the real one than the gap without."], "values": {"has_imaginary_modes": false, "highest_frequency_cm-1": 368, "optical_frequencies_at_gamma_cm-1": [58, 58, 85, 87, 108, 108, 113, 117, 117, 128, 128, 141, 161, 227, 227, 278, 278, 295], "highest_longitudinal_frequency_at_gamma_cm-1": 329, "frequencies_at_zone_boundary_cm-1": {"q = (0, 0, 1)": [30, 30, 52, 52, 63, 69, 104, 111, 111, 113, 113, 129, 129, 131, 140, 161, 227, 227, 279, 279, 326], "q = (1/2, 0, 1/2)": [62, 63, 71, 75, 75, 84, 89, 91, 95, 102, 115, 126, 150, 187, 187, 187, 202, 234, 234, 276, 368], "q = (1/2, 1/2, 0)": [63, 65, 68, 70, 70, 72, 96, 99, 99, 106, 112, 114, 122, 128, 181, 182, 218, 255, 294, 341, 343]}, "dispersion_cm-1": {"(ζ, 0, 0)": {"ζ = 0": [0, 0, 0, 58, 58, 85, 87, 108, 113, 117, 117, 120, 128, 140, 141, 161, 227, 227, 278, 295, 328], "ζ = 1/4*": [39, 46, 60, 61, 66, 81, 92, 98, 103, 111, 112, 127, 147, 148, 167, 173, 217, 230, 271, 277, 350], "ζ = 1/2*": [59, 70, 71, 71, 75, 84, 86, 95, 95, 102, 114, 126, 150, 186, 187, 188, 202, 234, 234, 276, 368], "ζ = 3/4*": [49, 53, 55, 62, 75, 76, 82, 100, 107, 107, 121, 125, 146, 147, 165, 174, 218, 230, 277, 280, 337], "ζ = 1": [30, 30, 52, 52, 63, 69, 104, 111, 111, 113, 113, 129, 129, 131, 140, 161, 227, 227, 279, 279, 326]}, "(ζ, ζ, 0)": {"ζ = 0": [0, 0, 0, 58, 58, 85, 87, 108, 113, 117, 117, 120, 128, 140, 141, 161, 227, 227, 278, 295, 328], "ζ = 1/8*": [26, 28, 51, 61, 61, 84, 90, 103, 109, 114, 114, 123, 128, 146, 162, 166, 215, 235, 283, 287, 333], "ζ = 1/4*": [46, 50, 66, 70, 77, 80, 92, 98, 106, 110, 111, 118, 125, 161, 174, 184, 208, 254, 256, 309, 342], "ζ = 3/8*": [59, 63, 71, 72, 72, 77, 90, 99, 102, 107, 110, 119, 121, 146, 176, 180, 227, 243, 281, 332, 344], "ζ = 1/2": [63, 65, 68, 70, 70, 72, 96, 99, 99, 106, 112, 114, 122, 128, 181, 182, 218, 255, 294, 341, 343]}, "(0, 0, ζ)": {"ζ = 0": [0, 0, 0, 58, 58, 87, 108, 108, 113, 117, 117, 127, 128, 128, 141, 161, 227, 227, 278, 278, 329], "ζ = 1/4*": [10, 10, 19, 58, 58, 86, 108, 108, 112, 117, 117, 128, 129, 129, 141, 161, 227, 227, 278, 278, 328], "ζ = 1/2*": [20, 20, 37, 56, 56, 82, 109, 109, 109, 116, 116, 129, 129, 129, 140, 161, 227, 227, 279, 279, 328], "ζ = 3/4*": [27, 27, 52, 54, 54, 76, 106, 110, 110, 114, 114, 129, 129, 131, 140, 161, 227, 227, 279, 279, 327], "ζ = 1": [30, 30, 52, 52, 63, 69, 104, 111, 111, 113, 113, 129, 129, 131, 140, 161, 227, 227, 279, 279, 326]}}, "density_of_states": {"bin_width_cm-1": 20, "percent_of_modes": [0, 1, 6, 19, 12, 15, 7, 5, 6, 5, 3, 5, 3, 3, 3, 1, 2, 3, 1]}, "mean_frequency_cm-1": 144, "mean_frequency_by_element_cm-1": {"Sr": 105, "Ca": 187, "Bi": 76, "O": 277}, "debye_temperature_of_the_mean_frequency_K": 277, "widest_gap_cm-1": 0, "zero_point_energy_meV_per_atom": 26.9, "vibrational_free_energy_meV_per_atom": {"50 K": 26, "100 K": 20, "200 K": -3, "298 K": -38, "600 K": -188, "1000 K": -447}, "vibrational_entropy_J_per_K_mol_atoms": {"50 K": 5.6, "100 K": 15.3, "200 K": 29.3, "298 K": 38.6, "600 K": 55.5, "1000 K": 68.2}, "isochoric_heat_capacity_J_per_K_mol_atoms": {"50 K": 10.1, "100 K": 17.6, "200 K": 22.4, "298 K": 23.7, "600 K": 24.6, "1000 K": 24.8}, "isochoric_specific_heat_at_298_K_J_per_g_K": 0.241, "mean_on_site_force_constant_N_per_m": {"Sr": 62, "Ca": 89, "Bi": 78, "O": 77}, "rms_displacement_along_one_axis_at_298_K_Å": {"Sr": 0.103, "Ca": 0.094, "Bi": 0.091, "O": 0.107}, "rms_displacement_along_one_axis_at_0_K_Å": {"Sr": 0.045, "Ca": 0.051, "Bi": 0.034, "O": 0.066}, "rms_displacement_by_axis_at_298_K_Å": {"Sr": {"c": 0.109, "perpendicular to c": 0.101}, "Ca": {"c": 0.099, "perpendicular to c": 0.091}, "Bi": {"c": 0.091, "perpendicular to c": 0.092}, "O": {"c": 0.136, "perpendicular to c": 0.089}}}, "structure": {"cell": {"a": 4.817, "c": 17.079}, "sites": [["Sr", "4e", 0, 0, 0.1641], ["Ca", "4c", 0, 0.5, 0], ["Bi", "4e", 0, 0, 0.3653], ["O", "2a", 0, 0, 0]], "relaxed_in": "r²SCAN+rVV10", "starting_structure": "a calculated one, made by putting other elements into a structure from the Materials Project or the Crystallography Open Database and relaxing it with the learned potential PET-OMat"}, "ground_state": {"method": "r²SCAN+rVV10", "program": "dft", "energy_above_hull_meV_per_atom": 0, "magnetic_order": "none"}, "notes_on_the_results": {"notes": ["The zone's boundary is listed only where a wave doubles the cell. The softest mode there has 66% of its kinetic energy on Bi, 20% on Sr and 12% on Ca, and moves the atoms mostly perpendicular to c.", "The spectrum has no gap wider than 6 cm⁻¹."]}, "run_times": {"this_property": ["r²SCAN+rVV10 single point (7 atoms, 200 k-points): 12 s on 4 vCPUs (AMD EPYC).", "r²SCAN+rVV10 single point, 24 runs: from 11 s (7 atoms, 200 k-points) to 29 s (14 atoms, 100 k-points) on 16 vCPUs (AMD EPYC), summing to 7.9 min.", "r²SCAN DFPT permittivity and Born charges with their ground state (7 atoms, 147 k-points, 1,176-point k-mesh for the density and further k-points of its own for the field's response): 90 s on 16 vCPUs (AMD EPYC).", "phonopy, phonon spectrum and thermal properties from given force constants (7 atoms): 2 s on 4 vCPUs (Intel Xeon).", "phonopy, phonon density of states from given force constants (7 atoms): 2 s on 4 vCPUs (Intel Xeon).", "phonopy, phonon dispersion from given force constants (7 atoms): 1 s on 4 vCPUs (Intel Xeon).", "Together these used 2.5 vCPU-hours."]}}